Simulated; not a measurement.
{"formula": "SrMg2ZnSn", "space_group": "I4mm", "property": "Bader charges", "method": {"name": "r²SCAN, with Bader's analysis of the density", "program": "our DFT code", "known_error": "In our tests on over 100 crystals, our DFT code's and VASP's mean charges of an element differed by 0.01 e in the median, and by about 0.3 e at most, in perchlorates, where our DFT code's match a calculation with all the electrons."}, "notes": ["A Bader charge is not an oxidation state: in a salt it's usually smaller, and in an alloy it also counts how the atoms share the space.", "Our own script averages the atoms' charges, and gives any maximum of the density on a bond between two like atoms of a non-metal or metalloid to those atoms.", "Electrons between the atoms, as in an electride, count as an atom's unless the density has a maximum there.", "The values leave out spin–orbit coupling."], "values": {"mean_charges_e": {"Sr": 1.37, "Mg": 1.34, "Zn": -1.79, "Sn": -2.25}, "mean_basin_volumes_Å3": {"Sr": 21.5, "Mg": 9.6, "Zn": 39.4, "Sn": 49.1}}, "structure": {"cell": {"a": 4.591, "c": 12.258}, "sites": [["Sr", "2a", 0, 0, 0], ["Mg", "4b", 0, 0.5, 0.2484], ["Zn", "2a", 0, 0, 0.6136], ["Sn", "2a", 0, 0, 0.3965]], "relaxed_in": "r²SCAN", "starting_structure": "a calculated one from the Open Quantum Materials Database"}, "ground_state": {"method": "r²SCAN", "program": "our DFT code", "energy_above_hull_meV_per_atom": 63, "magnetic_order": "none"}, "run_times": {"this_property": ["Our DFT code, r²SCAN single point with Bader charges (5 atoms, 800 k-points): 12 s on 4 vCPUs (AMD EPYC)."]}}